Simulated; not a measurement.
{"material": "amorphous Zn₆₂Sn₃₈ oxide", "family": "amorphous oxide semiconductors", "design": {"base": "Sn", "second": "Zn", "second_percent": 62, "third": null, "third_percent": 0, "fourth": null, "fourth_percent": 0}, "nominal_atomic_percent": {"O": 57.98, "Sn": 15.97, "Zn": 26.05}, "method": "One cell of this glass, which learned potentials quenched from the melt and DFT then relaxed. One cell's values scatter about the glass's. Springs kept the hot anions from pairing. So fast a quench leaves more disorder than a real glass has, and the composition may really crystallise or unmix. VASP then calculated the cells in r²SCAN+rVV10 at one k-point, without spin. A cell counts as relaxed if no force is over 0.15 eV/Å. A learned potential proposes how the ions follow a strain or a field, and directions in which it slides are pinned. That can leave one cell's modulus a fifth too high. The moduli are Voigt's averages, an upper bound. Neighbours are counted within 1.32 times the cation's usual distance to its three nearest anions, and their means are over the cations. The mean bond length averages each kind of bond's median. The formation energy is from the elements' crystals and molecules, whose runs had their own cutoff and k-meshes, with no correction. The electrons' responses are plain r²SCAN's. The spectrum is of independent electrons on a finer mesh, with the empty bands raised by HSE06's shift. Tauc's line is fitted where α is 30,000 to 200,000 per cm, and no gap is given where it ends well below the cells' lowest transitions. The index is at 633 nm, from ε∞ in a finite field, with that spectrum's dispersion.", "check_against_measurements": {"summary": "Against measurements on dense films and bulk glasses of oxides and oxynitrides, this method's mean error, and its root-mean-square error in a change, were: density 1% low and 5% (45 cases); Young's modulus 18% low and 21% (29 cases); index 1% high and 3% (34 cases); dielectric constant κ 3% low and 37% (76 cases); Tauc gap 13% low and 23% (31 cases, and 1 with no value). Over amorphous materials of all sorts, they were 1% high and 2% for 50 bond lengths, and 1% high and 13% for 53 coordination numbers. No formation energy or thermal conductivity was compared.", "properties": {"density": {"bar": "met", "least_change_taken_as_resolved": "12%"}, "Young's modulus": {"bar": "missed, with an error in a change of 21% (23% among films), against a bar of 11% and 64% for predicting no change", "least_change_taken_as_resolved": "26%"}, "refractive index": {"bar": "missed, with an error in a change of 4.1% among films, against a bar of 3.5% and 19% for predicting no change", "least_change_taken_as_resolved": "7%"}, "dielectric constant κ": {"bar": "missed, with an error in a change of 37% (45% among films), against a bar of 15% and 90% for predicting no change", "least_change_taken_as_resolved": "57%"}, "mean bond length": {"bar": "missed, with an error in a change of 2.7% among films, against a bar of 2% and 22% for predicting no change", "least_change_taken_as_resolved": "4%"}, "mean coordination number": {"bar": "missed, with an error in a change of 13% (15% among films), against a bar of 10% and 69% for predicting no change", "least_change_taken_as_resolved": "17%"}}}, "atoms_in_the_cell": {"O": 58, "Sn": 16, "Zn": 26}, "density_g_per_cm3": 6.005, "youngs_modulus_gpa": 104.066, "mean_coordination": 4.714, "mean_bond_length_angstrom": 2.017, "formation_energy_ev_per_atom": -1.661, "bulk_modulus_gpa": 105.048, "shear_modulus_gpa": 38.979, "failures": [], "structure_from_the_learned_potential": {"cubic_cell_side_angstrom": 10.786, "positions_angstrom": {"O": [[2.773, 3.429, 9.602], [3.467, 2.84, 4.506], [10.781, 4.496, 0.453], [9.721, 0.228, 9.585], [2.434, 2.251, 1.698], [0.528, 2.815, 3.63], [7.679, 0.928, 2.972], [10.213, 6.459, 2.801], [3.956, 0.215, 9.979], [4.758, 8.106, 4.506], [5.21, 5.628, 10.011], [5.987, 3.727, 7.663], [4.168, 1.504, 7.181], [5.177, 4.941, 5.167], [1.994, 5.113, 2.778], [0.469, 4.661, 8.396], [8.951, 3.718, 6.611], [2.881, 6.111, 4.858], [8.588, 5.069, 8.784], [7.385, 6.613, 3.851], [9.604, 6.992, 0.034], [6.528, 10.651, 9.925], [4.7, 5.936, 2.189], [7.789, 2.786, 10.143], [2.187, 10.653, 4.587], [5.71, 6.793, 7.052], [10.61, 7.182, 8.209], [4.927, 10.746, 4.162], [0.257, 5.017, 5.524], [1.075, 1.879, 7.01], [2.039, 6.67, 10.664], [3.567, 9.372, 1.651], [0.4, 7.938, 5.342], [3.456, 4.372, 7.172], [8.549, 3.576, 3.299], [1.942, 9.984, 7.624], [6.281, 2.26, 5.083], [7.738, 8.111, 9.027], [5.101, 9.672, 7.336], [1.314, 0.952, 10.079], [5.054, 2.957, 10.676], [6.367, 8.765, 1.723], [8.574, 6.742, 6.325], [0.671, 9.11, 0.704], [9.425, 1.554, 5.126], [2.892, 7.299, 7.813], [5.374, 0.818, 1.452], [8.945, 9.763, 0.908], [0.194, 0.25, 2.72], [5.325, 3.466, 2.613], [7.683, 9.348, 5.82], [4.613, 8.431, 9.834], [1.813, 8.141, 3.156], [9.843, 2.004, 1.151], [7.574, 5.211, 0.931], [7.529, 1.316, 7.578], [9.329, 8.993, 3.347], [10.042, 10.004, 7.06]], "Sn": [[5.648, 4.633, 0.932], [7.816, 3.211, 8.223], [10.688, 0.238, 0.629], [3.477, 9.36, 3.645], [5.15, 9.801, 0.455], [9.967, 8.114, 1.618], [4.764, 3.092, 6.132], [5.763, 1.564, 3.264], [9.896, 5.497, 7.144], [9.587, 1.791, 3.123], [3.137, 1.855, 10.701], [1.001, 6.368, 4.129], [0.392, 0.371, 8.25], [0.341, 5.969, 9.935], [3.807, 4.673, 3.568], [3.926, 6.236, 6.491]], "Zn": [[8.653, 7.939, 4.766], [8.956, 8.402, 7.49], [0.086, 2.979, 5.553], [2.015, 1.555, 3.479], [7.998, 3.076, 5.067], [1.184, 8.154, 7.119], [2.232, 8.04, 1.188], [9.093, 3.687, 0.363], [4.566, 4.053, 8.996], [3.546, 9.58, 8.588], [8.25, 9.784, 9.867], [5.799, 0.553, 8.026], [1.059, 3.719, 1.825], [5.831, 7.356, 2.948], [5.972, 8.21, 8.321], [8.489, 5.4, 2.774], [3.66, 6.737, 9.67], [6.81, 6.079, 5.647], [8.531, 0.253, 6.243], [1.858, 3.432, 7.95], [5.811, 9.48, 5.529], [7.726, 9.896, 2.464], [7.872, 6.393, 10.027], [6.5, 1.601, 0.024], [2.73, 0.592, 6.332], [0.419, 9.543, 4.092]]}}, "structure_relaxed_by_dft": {"cubic_cell_side_angstrom": 10.778, "positions_angstrom": {"O": [[2.763, 3.455, 9.603], [3.452, 2.84, 4.511], [10.773, 4.489, 0.444], [9.706, 0.254, 9.561], [2.445, 2.254, 1.701], [0.53, 2.81, 3.622], [7.679, 0.923, 2.984], [10.213, 6.455, 2.781], [3.936, 0.209, 9.985], [4.727, 8.07, 4.539], [5.234, 5.627, 10.009], [5.986, 3.721, 7.657], [4.163, 1.52, 7.19], [5.177, 4.941, 5.145], [1.993, 5.109, 2.757], [0.467, 4.65, 8.383], [8.956, 3.7, 6.613], [2.86, 6.08, 4.856], [8.58, 5.066, 8.781], [7.381, 6.617, 3.842], [9.587, 6.981, 0.03], [6.508, 10.645, 9.909], [4.69, 5.927, 2.18], [7.774, 2.796, 10.146], [2.184, 10.64, 4.589], [5.717, 6.773, 7.065], [10.602, 7.174, 8.202], [4.928, 10.717, 4.158], [0.24, 5.02, 5.501], [1.073, 1.883, 7.002], [2.037, 6.666, 10.647], [3.569, 9.362, 1.661], [0.391, 7.932, 5.332], [3.461, 4.393, 7.17], [8.537, 3.568, 3.306], [1.941, 9.983, 7.624], [6.265, 2.254, 5.089], [7.736, 8.111, 9.016], [5.09, 9.677, 7.332], [1.314, 0.959, 10.064], [5.044, 2.951, 10.668], [6.362, 8.745, 1.717], [8.566, 6.723, 6.313], [0.672, 9.108, 0.685], [9.43, 1.538, 5.123], [2.894, 7.313, 7.801], [5.393, 0.804, 1.461], [8.929, 9.769, 0.893], [0.198, 0.248, 2.706], [5.316, 3.451, 2.611], [7.684, 9.324, 5.822], [4.612, 8.418, 9.835], [1.813, 8.132, 3.151], [9.82, 2.008, 1.147], [7.571, 5.207, 0.946], [7.538, 1.312, 7.582], [9.317, 8.98, 3.334], [10.05, 9.98, 7.05]], "Sn": [[5.652, 4.619, 0.937], [7.81, 3.212, 8.225], [10.674, 0.247, 0.619], [3.468, 9.34, 3.651], [5.144, 9.793, 0.457], [9.953, 8.115, 1.598], [4.754, 3.106, 6.13], [5.766, 1.554, 3.27], [9.89, 5.488, 7.136], [9.585, 1.785, 3.122], [3.132, 1.867, 10.684], [0.997, 6.363, 4.116], [0.395, 0.376, 8.234], [0.333, 5.963, 9.922], [3.798, 4.665, 3.555], [3.931, 6.262, 6.467]], "Zn": [[8.666, 7.921, 4.76], [8.943, 8.386, 7.477], [0.083, 2.984, 5.547], [2.036, 1.566, 3.489], [7.988, 3.058, 5.08], [1.175, 8.162, 7.111], [2.236, 8.035, 1.178], [9.069, 3.704, 0.388], [4.563, 4.059, 8.988], [3.537, 9.564, 8.591], [8.236, 9.798, 9.838], [5.793, 0.568, 8.023], [1.05, 3.711, 1.818], [5.823, 7.345, 2.947], [5.968, 8.209, 8.314], [8.502, 5.396, 2.787], [3.664, 6.722, 9.66], [6.808, 6.073, 5.637], [8.53, 0.242, 6.238], [1.869, 3.438, 7.934], [5.81, 9.458, 5.532], [7.714, 9.884, 2.466], [7.838, 6.39, 10.019], [6.51, 1.595, 0.04], [2.741, 0.59, 6.33], [0.417, 9.543, 4.089]]}}, "run_times": ["melt and quench on the learned potential PET-MAD-S 1.6 (with VASP's single points, to correct its pressure), 6 runs (100 atoms): 2,680 to 5,423 s each on 16 vCPUs (AMD EPYC, Intel Xeon).", "r²SCAN+rVV10 relaxation in VASP, 6 runs (100 atoms): 852 to 1,235 s each on 16 vCPUs (AMD EPYC, Intel Xeon).", "r²SCAN response to a field in VASP, 4 runs (100 atoms): 1,831 to 2,826 s each on 16 vCPUs (AMD EPYC, Intel Xeon).", "r²SCAN+rVV10 force constants in VASP, 4 runs (100 atoms): 1,451 to 2,367 s each on 16 vCPUs (AMD EPYC, Intel Xeon).", "r²SCAN+rVV10 elastic constants in VASP, 6 runs (100 atoms): 2,234 to 4,040 s each on 16 vCPUs (AMD EPYC, Intel Xeon).", "HSE06 levels in VASP, 4 runs (100 atoms): 333 to 401 s each on 16 vCPUs (AMD EPYC).", "r²SCAN optical spectrum in VASP, 4 runs (100 atoms): 1,549 to 1,960 s each on 16 vCPUs (AMD EPYC, Intel Xeon)."]}